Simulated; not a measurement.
{"formula": "Ti4AuC2Sb", "space_group": "P-6m2", "property": "orbital make-up of the electronic states", "method": {"name": "r²SCAN, with Löwdin's projections of the states", "program": "our DFT code", "known_error": "In our tests on 61 crystals, our DFT code and VASP agreed within 0.05 eV on a centre and 1 point on a share nine times in ten, but another choice of orbitals often changes a share by 10 to 60% of itself, and typically moves a centre by 0.1 eV, or by 0.3 for an early metal's d and 0.7 for a metal's p."}, "notes": ["Our DFT code projects the states on free atoms' orbitals, made orthogonal by Löwdin's method, and our own script averages over energy, so counts and shares are approximate.", "A shell's centre is the mean energy of the middle 80% of its filled states, over all its element's atoms, and its marks are the means around their 10% and 90% points. Its count includes its share of the bonds, so a formally empty shell has one too.", "Energies are from the Fermi level, and states are counted down to −12 eV, or −17 for Ti 3d, C 2p, Sb 5s and Sb 5p. A shell may have gaps between its marks, so its centre is a mean and needn't be a level. Weight in a distant band can pull a mark far out, and the centre too.", "Densities of states are of both spins, and are converged to about 5%, except beside narrow peaks and in dips. Those at the Fermi level are averaged over about 0.1 eV, so beside a steep edge they take in its tail.", "The rest of the states lies in shells that aren't named, such as most elements' outer s, or in no orbital, as between the atoms. Most metals' empty p shells aren't projected on, so their neighbours' counts and shares take in part of that weight.", "These states are calculated without spin–orbit coupling, which would split Au 5d and Sb 5p."], "values": {"filled_shells": {"Ti 3d": {"electrons_per_atom": 2.8, "centre_eV": -2.55, "lower_mark_eV": null, "upper_mark_eV": -0.3}, "Au 5d": {"electrons_per_atom": 9.6, "centre_eV": -4.68, "lower_mark_eV": -5.7, "upper_mark_eV": -3.2}, "C 2p": {"electrons_per_atom": 3.4, "centre_eV": -3.59, "lower_mark_eV": -5.1, "upper_mark_eV": -2.8}, "Sb 5s": {"electrons_per_atom": 1.6, "centre_eV": -10.4, "lower_mark_eV": -13.3, "upper_mark_eV": -5.1}, "Sb 5p": {"electrons_per_atom": 3.5, "centre_eV": null, "lower_mark_eV": null, "upper_mark_eV": -1.7}}, "states_at_the_fermi_level_per_eV_per_atom": 0.55, "mean_states_per_eV_per_atom_in_ranges_from_the_fermi_level": {"−1.5 to 0 eV": 0.49, "−0.3 to 0 eV": 0.66, "0 to 0.3 eV": 0.51, "0 to 1.5 eV": 0.7}, "shares_at_the_fermi_level_percent": {"Ti 3d": 75, "Sb 5p": 5, "C 2p": 3, "Au 5d": 3, "the rest": 14}, "states_at_the_fermi_level_per_eV_per_atom_of_its_element": {"Ti 3d": 0.83, "Au 5d": 0.11, "C 2p": 0.075, "Sb 5s": 0.013, "Sb 5p": 0.2}}, "structure": {"cell": {"a": 3.147, "c": 13.401}, "sites": [["Ti", "2g", 0, 0, 0.3326], ["Ti", "2h", "1/3", "2/3", 0.1642], ["Au", "1a", 0, 0, 0], ["C", "2i", "2/3", "1/3", 0.2484], ["Sb", "1d", "1/3", "2/3", 0.5]], "relaxed_in": "r²SCAN", "starting_structure": "a calculated one from the Open Quantum Materials Database"}, "ground_state": {"method": "r²SCAN", "program": "our DFT code", "energy_above_hull_meV_per_atom": 43, "magnetic_order": "none"}, "notes_on_the_results": {"notes": ["Part of Sb 5p lies far down, among the s bands, which pull its lower mark down to −8.6 eV, and can pull its centre too, which comes out at −4.37 eV, so neither is given as a value.", "Part of Ti 3d lies far down, among the s bands, which pull its lower mark down to −6.8 eV, so that isn't given as a value.", "Within 1.5 eV of the Fermi level the density of states, per eV and atom and averaged over about 0.1 eV, is highest (1.12) at +0.50 eV. It stays above half of that from +0.28 to +0.68 eV. Within 1.5 eV of the Fermi level it is lowest (0.30) at −1.40 eV."]}, "run_times": {"this_property": ["Our DFT code, r²SCAN single point with density of states (8 atoms, 507 k-points, 2,880-point k-mesh for the density of states): 72 s on 4 vCPUs (Intel Xeon)."]}}